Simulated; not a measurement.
{"formula": "YSe", "space_group": "Fm-3m", "property": "surface energy and work function", "of": {"face": "(1 1 1)", "termination": "half a plane of Se, with Y at 1.66 Å beneath it as cut"}, "method": {"name": "r²SCAN on a slab", "program": "dft", "known_error": "In our r²SCAN tests, work functions were 0.2 eV too low on average and up to 0.7 (37 faces of 16 crystals), and five elements' mean surface energies within 21% of measurement; compounds' are untested."}, "notes": ["The surface stress is rough: in our test on one face of a metal, it went from 0.8 to 1.9 N/m with the mesh and the thickness.", "The cut leaves half of one plane on each side, and a face that ends in a whole plane can have very different values.", "The cut breaks 20.9 Y–Se (2.88 Å) bonds per nm², for the two new faces together.", "The slab is bare and stoichiometric. A learned potential (PET-OMat) chose its cut and starting positions, from which r²SCAN relaxed it. A reconstruction may have been missed, and no other thickness was tried."], "structure": {"cell": {"a": 5.76}, "sites": [["Y", "4a", 0, 0, 0], ["Se", "4b", 0.5, 0.5, 0.5]], "relaxed_in": "r²SCAN", "starting_structure": "a measured one from the Crystallography Open Database", "slab": {"atoms": 20, "thickness_A": 16.6, "surface_cell": {"a": 4.07, "b": 7.05, "gamma": 90.0}}}, "values": {"surface_energy_J_per_m2": 0.95, "work_function_eV": 4.31, "tensile_surface_stress_averaged_over_directions_N_per_m": 1.3, "outer_atoms_move_out_from_slab_middle_A": {"Se": -0.06}}, "ground_state": {"method": "r²SCAN", "program": "dft", "energy_above_hull_meV_per_atom": 0, "magnetic_order": "none"}, "notes_on_the_results": {"notes": ["Another cut of this face gives 1.03 J/m², as the mean of its two sides."]}, "run_times": {"this_property": ["The learned potential PET-OMat, first guess at the structure, which DFT may not use (2 atoms): 10 s on 4 vCPUs (Intel Xeon).", "The learned potential PET-OMat, screening and relaxations of candidate slabs, 3 runs (at most 112 atoms): from 14 s (1 face) to 37 s (7 faces) on 16 vCPUs, summing to 71 s.", "r²SCAN relaxation in a fixed cell, 5 runs (cell with vacuum): from 10 s (10 atoms, 81 k-points, 5 steps) to 48 s (32 atoms, 35 k-points, 6 steps) on 16 vCPUs (AMD EPYC), summing to 2.2 min.", "r²SCAN single point, 7 runs: from 26 s (2 atoms, 4,508 k-points) to 52 s (4 atoms, 2,240 k-points) on 4 vCPUs (AMD EPYC), summing to 4.4 min.", "r²SCAN single point, 3 runs (cell with vacuum): from 24 s (16 atoms, 140 k-points) to 51 s (32 atoms, 70 k-points) on 16 vCPUs (AMD EPYC), summing to 1.8 min.", "Together these used 1.7 vCPU-hours.", "These runs were for 5 cuts of its faces together."]}}